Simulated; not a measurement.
{"formula": "TaNbRuPt", "space_group": "Pmmm", "property": "relaxed structure and formation energy", "method": {"name": "r²SCAN", "program": "dft", "known_error": "On alloys and other crystals with few anions or none in our tests, it missed measured formation enthalpies by 0.05 eV per atom and volumes by 1.5% on average. Its competing phases and elements may have used any of our builds. Put on one zero, their energies agreed within 0.13 meV per atom in nine of ten, but about one magnetic run in fifty ended in another state."}, "notes": ["A learned potential took the relaxation's first steps, and DFT finished it. No distortion of lower symmetry was looked for, except any that an order of spins or orbitals brings, so the crystal may be unstable against one.", "The values with spin–orbit coupling rest on a further run, with no atom moved. All the others leave it out.", "The hull is built from a list of measured and predicted phases of these elements, in the same method. Most of those were relaxed by a learned potential and then loosely by DFT, which in a few left the potential's cell as it was.", "In our tests the cohesive energies of 22 transition metals missed by 0.4 eV per atom on average, and a compound carries its elements' errors in proportion.", "The states at the Fermi level are averaged over about 0.1 eV.", "The formation energy is relative to bcc Ta, bcc Nb, hcp Ru and fcc Pt.", "Our list of phases has no other structure of this formula, so none was compared."], "values": {"formation_energy_eV_per_atom": -0.489, "energy_above_hull_meV_per_atom": 80, "cohesive_energy_eV_per_atom": 7.08, "band_gap_eV": 0.0, "states_at_fermi_level_per_eV_per_atom": 0.76, "unenhanced_sommerfeld_coefficient_mJ_per_K2_per_mol_of_atoms": 1.8, "density_g_per_cm3": 14.87, "volume_Å3_per_atom": 15.92, "magnetic_order": "none", "formation_energy_with_spin_orbit_eV_per_atom": -0.492, "band_gap_with_spin_orbit_eV": 0.0, "states_at_fermi_level_with_spin_orbit_per_eV_per_atom": 0.77, "dimensions_of_bonding": 3, "is_polar": false, "nearest_neighbours_Å": {"Nb–Ru": 2.79, "Ta–Pt": 2.79}, "neighbours": {"Ta": "4 Pt at 2.79 Å, 4 Ru at 2.81 Å and 4 Nb at 2.87 Å [cuboctahedron]", "Nb": "4 Ru at 2.79 Å, 4 Pt at 2.81 Å and 4 Ta at 2.87 Å [cuboctahedron]", "Ru": "4 Nb at 2.79 Å, 4 Ta at 2.81 Å and 4 Pt at 2.87 Å [cuboctahedron]", "Pt": "4 Ta at 2.79 Å, 4 Nb at 2.81 Å and 4 Ru at 2.87 Å [cuboctahedron]"}, "shortest_distances_of_other_pairs_Å": {"Ta–Ta": 3.86, "Nb–Nb": 3.86, "Ru–Ru": 3.86, "Pt–Pt": 3.86}, "lowest_mixture_of_other_formulas": [{"formula": "NbPt", "space_group": "P4/mmm", "share_of_atoms": 0.5, "formation_energy_eV_per_atom": -0.71, "structure_is_by_analogy": true}, {"formula": "TaRu", "space_group": "P2/m", "share_of_atoms": 0.5, "formation_energy_eV_per_atom": -0.429, "structure_is_from": "our own calculations"}], "energy_above_that_mixture_meV_per_atom": 80}, "structure": {"cell": {"a": 3.865, "b": 4.035, "c": 4.083}, "sites": [["Ta", "1a", 0, 0, 0], ["Nb", "1g", 0, 0.5, 0.5], ["Ru", "1d", 0.5, 0, 0.5], ["Pt", "1f", 0.5, 0.5, 0]], "relaxed_in": "r²SCAN", "before_relaxation": {"source": "a calculated one from the Alexandria database", "space_group": "Pmmm", "cell": {"a": 3.91, "b": 4.054, "c": 4.096}, "sites": [["Ta", "1a", 0, 0, 0], ["Nb", "1g", 0, 0.5, 0.5], ["Ru", "1d", 0.5, 0, 0.5], ["Pt", "1f", 0.5, 0.5, 0]]}}, "notes_on_the_results": {"notes": ["No lower state came from starting with parallel or opposed spins."]}, "run_times": {"relaxation_and_ground_state": ["The learned potential PET-MAD, first guess at the structure, which DFT may not use (4 atoms): 12 s on 4 vCPUs (AMD EPYC).", "r²SCAN single point, 12 runs: from 5 s (4 atoms, 504 k-points, light settings) to 24 s (8 atoms, 252 k-points, spin-polarised, light settings) on 4 vCPUs, summing to 2.5 min.", "r²SCAN relaxation (4 atoms, 588 k-points, 5 steps): 18 s on 4 vCPUs (Intel Xeon).", "r²SCAN relaxation (4 atoms, 3,380 k-points, 6 steps): 17 s on 16 vCPUs (AMD EPYC).", "r²SCAN single point with band energies (4 atoms, 686 k-points, bands at 530 k-points): 11 s on 4 vCPUs (AMD EPYC).", "r²SCAN single point with density of states (4 atoms, 2,304 k-points): 32 s on 4 vCPUs (AMD EPYC).", "r²SCAN+SOC single point with density of states (4 atoms, 2,304 k-points): 27 s on 16 vCPUs (AMD EPYC).", "Together these used 26 vCPU-minutes."]}}